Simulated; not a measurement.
{"material": "amorphous Si₆₇La₂₃Al₁₀ oxynitride with 29% N", "family": "silicate glasses and oxynitrides", "design": {"base": "Si", "second": "Al", "second_percent": 10, "third": "La", "third_percent": 23, "fourth": null, "fourth_percent": 0, "nitrogen": 29}, "nominal_atomic_percent": {"Al": 3.84, "La": 8.84, "N": 17.86, "O": 43.72, "Si": 25.74}, "method": "One cell of this glass, which learned potentials quenched from the melt and DFT then relaxed. One cell's values scatter about the glass's. Springs kept the hot anions from pairing. So fast a quench leaves more disorder than a real glass has, and the composition may really crystallise or unmix. VASP then calculated the cells in r²SCAN+rVV10 at one k-point, without spin. A cell counts as relaxed if no force is over 0.15 eV/Å. A learned potential proposes how the ions follow a strain or a field, and directions in which it slides are pinned. That can leave one cell's modulus a fifth too high. The moduli are Voigt's averages, an upper bound. Neighbours are counted within 1.32 times the cation's usual distance to its three nearest anions, and their means are over the cations. The mean bond length averages each kind of bond's median. The formation energy is from the elements' crystals and molecules, whose runs had their own cutoff and k-meshes, with no correction. The electrons' responses are plain r²SCAN's. The spectrum is of independent electrons on a finer mesh, with the empty bands raised by HSE06's shift. Tauc's line is fitted where α is 30,000 to 200,000 per cm, and no gap is given where it ends well below the cells' lowest transitions. The index is at 633 nm, from ε∞ in a finite field, with that spectrum's dispersion.", "check_against_measurements": {"summary": "Against measurements on dense films and bulk glasses of oxides and oxynitrides, this method's mean error, and its root-mean-square error in a change, were: density 1% low and 5% (45 cases); Young's modulus 18% low and 21% (29 cases); index 1% high and 3% (34 cases); dielectric constant κ 3% low and 37% (76 cases); Tauc gap 13% low and 23% (31 cases, and 1 with no value). Over amorphous materials of all sorts, they were 1% high and 2% for 50 bond lengths, and 1% high and 13% for 53 coordination numbers. No formation energy or thermal conductivity was compared.", "properties": {"density": {"bar": "met", "least_change_taken_as_resolved": "12%"}, "Young's modulus": {"bar": "missed, with an error in a change of 21% (23% among films), against a bar of 11% and 64% for predicting no change", "least_change_taken_as_resolved": "26%"}, "refractive index": {"bar": "missed, with an error in a change of 4.1% among films, against a bar of 3.5% and 19% for predicting no change", "least_change_taken_as_resolved": "7%"}, "dielectric constant κ": {"bar": "missed, with an error in a change of 37% (45% among films), against a bar of 15% and 90% for predicting no change", "least_change_taken_as_resolved": "57%"}, "Tauc gap": {"bar": "missed, with an error in a change of 23%, against a bar of 9% and 39% for predicting no change", "least_change_taken_as_resolved": "26%"}, "mean bond length": {"bar": "missed, with an error in a change of 2.7% among films, against a bar of 2% and 22% for predicting no change", "least_change_taken_as_resolved": "4%"}, "mean coordination number": {"bar": "missed, with an error in a change of 13% (15% among films), against a bar of 10% and 69% for predicting no change", "least_change_taken_as_resolved": "17%"}}}, "atoms_in_the_cell": {"Al": 4, "La": 9, "N": 19, "O": 45, "Si": 27}, "density_g_per_cm3": 3.682, "youngs_modulus_gpa": 104.426, "mean_coordination": 4.775, "mean_bond_length_angstrom": 1.994, "formation_energy_ev_per_atom": -2.583, "static_dielectric_constant": 10.761, "refractive_index": 1.798, "tauc_gap_ev": 4.965, "bulk_modulus_gpa": 85.198, "shear_modulus_gpa": 40.296, "electronic_dielectric_constant": 3.169, "hse06_gap_between_levels_at_gamma_ev": 4.659, "failures": [], "structure_from_the_learned_potential": {"cubic_cell_side_angstrom": 11.219, "positions_angstrom": {"Al": [[3.775, 3.804, 0.627], [3.574, 4.286, 7.989], [8.171, 0.968, 1.286], [7.251, 10.993, 9.516]], "La": [[10.851, 11.042, 10.408], [7.973, 8.887, 0.713], [4.766, 0.543, 0.474], [10.235, 5.814, 10.683], [1.53, 2.912, 5.765], [3.918, 10.221, 8.019], [0.49, 7.407, 4.787], [8.776, 2.767, 4.876], [7.41, 6.104, 5.535]], "N": [[4.001, 0.271, 2.786], [11.071, 8.93, 2.751], [5.097, 3.883, 8.91], [3.36, 6.251, 2.279], [8.928, 2.133, 11.217], [7.902, 7.587, 3.609], [8.802, 10.253, 3.83], [2.76, 2.576, 10.845], [10.079, 4.544, 1.522], [5.205, 7.325, 4.343], [11.079, 3.091, 3.872], [0.297, 2.145, 1.195], [4.821, 5.199, 0.098], [6.109, 9.721, 3.182], [4.338, 1.173, 9.116], [5.907, 7.443, 1.574], [2.773, 7.523, 4.968], [7.027, 1.722, 9.239], [9.673, 8.212, 5.79]], "O": [[1.92, 8.638, 9.348], [2.502, 2.818, 8.021], [9.408, 5.066, 4.203], [7.27, 4.224, 10.45], [4.263, 9.838, 5.148], [7.184, 9.087, 5.695], [10.561, 2.871, 6.735], [4.316, 2.746, 1.923], [9.232, 3.527, 9.028], [1.588, 0.651, 9.29], [0.335, 3.925, 10.384], [4.267, 2.369, 4.617], [8.27, 7.07, 10.489], [6.466, 3.932, 5.028], [0.906, 6.847, 1.033], [0.913, 7.331, 7.278], [6.693, 9.03, 9.834], [3.78, 10.037, 10.501], [0.022, 0.397, 3.35], [1.089, 5.113, 6.023], [10.718, 9.146, 8.275], [10.386, 8.449, 0.119], [1.803, 9.824, 6.998], [6.993, 11.174, 0.188], [5.593, 2.218, 6.878], [3.998, 4.255, 6.267], [7.009, 0.916, 2.655], [2.048, 4.364, 1.16], [10.837, 5.263, 8.142], [6.378, 10.716, 7.815], [2.117, 2.071, 3.358], [9.524, 10.888, 1.412], [4.621, 8.156, 7.136], [3.593, 8.847, 2.775], [8.608, 4.529, 6.722], [8.815, 10.453, 7.062], [3.543, 7.533, 11.186], [7.046, 0.373, 5.261], [8.256, 7.884, 7.995], [2.378, 5.483, 8.402], [6.237, 6.362, 9.127], [9.091, 2.156, 2.46], [0.762, 5.543, 3.194], [8.913, 10.546, 9.771], [1.563, 9.346, 0.585]], "Si": [[3.753, 1.843, 3.17], [4.418, 10.068, 3.498], [5.872, 4.958, 9.966], [0.539, 1.881, 2.89], [4.561, 6.669, 0.951], [1.084, 5.729, 7.509], [0.338, 8.432, 1.225], [3.643, 7.358, 3.528], [9.864, 2.889, 1.206], [1.779, 5.787, 1.93], [9.838, 4.016, 7.622], [8.06, 2.85, 9.956], [2.743, 1.781, 9.304], [1.258, 3.163, 0.181], [10.227, 10.409, 2.858], [7.287, 7.61, 9.312], [10.553, 4.579, 3.167], [8.522, 8.754, 4.659], [1.078, 8.802, 7.953], [9.384, 8.917, 7.316], [7.275, 10.514, 6.503], [6.304, 7.953, 3.137], [5.155, 3.25, 5.69], [7.193, 10.941, 3.702], [5.551, 2.241, 8.542], [4.232, 8.194, 5.609], [2.746, 8.853, 10.774]]}}, "structure_relaxed_by_dft": {"cubic_cell_side_angstrom": 11.185, "positions_angstrom": {"Al": [[3.771, 3.806, 0.597], [3.571, 4.295, 7.962], [8.143, 0.945, 1.275], [7.214, 10.952, 9.474]], "La": [[10.803, 11.047, 10.346], [7.915, 8.854, 0.713], [4.769, 0.582, 0.487], [10.074, 5.741, 10.686], [1.564, 2.965, 5.698], [3.987, 10.077, 8.088], [0.498, 7.402, 4.801], [8.741, 2.714, 4.874], [7.44, 6.077, 5.515]], "N": [[3.972, 0.273, 2.786], [10.985, 8.865, 2.755], [5.077, 3.848, 8.896], [3.375, 6.194, 2.283], [8.861, 2.146, 0.035], [7.911, 7.597, 3.579], [8.767, 10.274, 3.801], [2.761, 2.578, 10.774], [10.015, 4.515, 1.577], [5.22, 7.282, 4.339], [11.04, 3.065, 3.856], [0.296, 2.121, 1.173], [4.842, 5.19, 0.081], [6.08, 9.699, 3.155], [4.311, 1.13, 9.047], [5.895, 7.429, 1.573], [2.792, 7.454, 4.979], [6.975, 1.704, 9.245], [9.665, 8.255, 5.775]], "O": [[1.916, 8.617, 9.357], [2.508, 2.815, 7.962], [9.433, 5.095, 4.268], [7.316, 4.269, 10.33], [4.268, 9.784, 5.146], [7.17, 9.109, 5.653], [10.54, 2.84, 6.673], [4.306, 2.743, 1.902], [9.266, 3.368, 8.984], [1.545, 0.664, 9.258], [0.316, 3.94, 10.371], [4.244, 2.394, 4.6], [8.154, 7.081, 10.429], [6.479, 3.917, 4.978], [0.897, 6.789, 1.054], [0.852, 7.315, 7.321], [6.564, 9.039, 9.74], [3.739, 10.024, 10.575], [0.063, 0.361, 3.316], [1.082, 5.132, 6.022], [10.713, 9.224, 8.237], [10.288, 8.293, 0.135], [1.906, 9.727, 6.984], [6.974, 11.119, 0.184], [5.61, 2.225, 6.84], [4.043, 4.297, 6.251], [6.94, 0.938, 2.603], [2.051, 4.335, 1.155], [10.783, 5.214, 8.129], [6.363, 10.725, 7.765], [2.11, 2.09, 3.332], [9.501, 10.831, 1.377], [4.685, 8.068, 7.124], [3.568, 8.792, 2.78], [8.544, 4.473, 6.751], [8.8, 10.507, 6.999], [3.509, 7.501, 11.171], [7.014, 0.434, 5.209], [8.231, 7.93, 7.959], [2.371, 5.478, 8.397], [6.189, 6.354, 9.017], [9.093, 2.071, 2.489], [0.786, 5.511, 3.223], [8.866, 10.47, 9.709], [1.48, 9.307, 0.602]], "Si": [[3.739, 1.851, 3.156], [4.39, 10.029, 3.491], [5.868, 4.959, 9.896], [0.537, 1.86, 2.867], [4.56, 6.645, 0.95], [1.062, 5.716, 7.523], [0.28, 8.349, 1.236], [3.653, 7.296, 3.537], [9.826, 2.864, 1.239], [1.788, 5.746, 1.942], [9.814, 3.957, 7.597], [8.038, 2.825, 9.915], [2.731, 1.766, 9.241], [1.257, 3.148, 0.165], [10.195, 10.369, 2.833], [7.205, 7.628, 9.231], [10.531, 4.57, 3.201], [8.517, 8.769, 4.631], [1.092, 8.791, 7.954], [9.364, 8.97, 7.294], [7.251, 10.539, 6.451], [6.3, 7.929, 3.136], [5.163, 3.26, 5.66], [7.148, 10.936, 3.66], [5.525, 2.215, 8.503], [4.248, 8.135, 5.608], [2.703, 8.83, 10.8]]}}, "run_times": ["melt and quench on the learned potential PET-MAD-S 1.6 (with VASP's single points, to correct its pressure), 6 runs (99 to 104 atoms): 6,233 to 8,960 s each on 4 vCPUs (AMD EPYC).", "r²SCAN+rVV10 relaxation in VASP, 6 runs (99 to 104 atoms): 308 to 1,253 s each on 16 vCPUs (AMD EPYC, Intel Xeon).", "r²SCAN response to a field in VASP, 4 runs (99 to 104 atoms): 1,102 to 2,530 s each on 16 vCPUs (AMD EPYC, Intel Xeon).", "r²SCAN+rVV10 force constants in VASP, 4 runs (99 to 104 atoms): 581 to 986 s each on 16 vCPUs (AMD EPYC, Intel Xeon).", "r²SCAN+rVV10 elastic constants in VASP, 6 runs (99 to 104 atoms): 805 to 1,287 s each on 16 vCPUs (AMD EPYC, Intel Xeon).", "HSE06 levels in VASP, 4 runs (99 to 104 atoms): 145 to 332 s each on 16 vCPUs (AMD EPYC, Intel Xeon).", "r²SCAN optical spectrum in VASP, 4 runs (99 to 104 atoms): 499 to 823 s each on 16 vCPUs (AMD EPYC, Intel Xeon).", "r²SCAN response to a field in VASP (again, by damped steps, as the Born charges had missed their sum rule) (104 atoms): 3,522 s on 16 vCPUs (AMD EPYC)."]}